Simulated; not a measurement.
{"formula": "Mn3ZnC", "space_group": "Pm-3m", "property": "phonon-limited electrical resistivity", "method": {"name": "An attempt at harmonic phonons and their coupling to each spin's electrons by linear response in PBEsol, without spin–orbit coupling, and then at the Boltzmann equation with the spins held as they came out, whose result our own script scales to the converged plasma energies", "program": "dft"}, "notes": ["Magnons and disorder of the spins are left out. They add to the resistivity and mix the two spins' currents, the more so the nearer the ordering temperature is, which isn't calculated here.", "These numbers are for spins that are held in order, which can itself make directions differ. If the real crystal orders only below 300 K, or not at all, then at 300 K its current isn't polarised, and any disordered moments may scatter more than the phonons do.", "It's in PBEsol since the DFT code's linear response in r²SCAN doesn't take magnets.", "The remaining notes are on the crystal's structure and ground state.", "A non-collinear magnetic order, of which none was calculated, may be lower.", "r²SCAN can give a metal moments that are too large, or that the real one lacks, and can choose the wrong order.", "r²SCAN's large moments on Mn made several metals' volumes over 5% too large in our tests."], "caution": "Some of these results are doubtful; see the notes after them.", "values": {"resistivity_300K_microohm_cm": null}, "structure": {"cell": {"a": 3.97}, "sites": [["Mn", "3c", 0, 0.5, 0.5], ["Zn", "1a", 0, 0, 0], ["C", "1b", 0.5, 0.5, 0.5]], "relaxed_in": "r²SCAN", "starting_structure": "a calculated one from the Materials Project"}, "measured": ["The measured Curie temperature is about 380 K, with a further magnetic transition at 233 K (quoted by Gangwar et al., Scientific Reports, 2025)."], "ground_state": {"method": "r²SCAN", "program": "dft", "energy_above_hull_meV_per_atom": 0, "magnetic_order": "ferromagnetic", "kind_of_order_is_decided_in_this_method": false}, "notes_on_the_results": {"notes": ["No value is given. PBEsol loses or turns 47% of its moments, so the response would be of another state than the ground state's. Either state may be the real one.", "The run's numbers follow all the same. They may be far off.", "The DFT code relaxed the crystal again in PBEsol, starting from the ground state's magnetic order, where its volume is 13.5% smaller. The moments within its atoms' spheres are 48% below the ground state's, and its net moment is 5.49 μB per formula unit, against the ground state's 9.90. Linear response gave its harmonic phonons and their coupling to each spin's electrons, on a mesh that stands for a supercell 13 Å wide.", "With the spins held as they came out, the Boltzmann equation gives a perfect crystal 117 μΩ cm from phonons at 300 K. The mean free path, weighted by the current, is 1.20 nm. That is so short that a real crystal's resistivity would begin to saturate.", "Carriers, in PBEsol: those of the majority spin have a plasma energy of 2.16 eV and 0.32 states per eV per atom, with λ = 0.82 and λ_tr = 1.02. Those of the minority have a plasma energy of 2.48 eV and 0.73 states per eV per atom, with λ = 1.40 and λ_tr = 1.39. λ_tr counts each collision by how much it turns the current.", "By Ziman's formula, each spin's conductivity goes as its plasma energy squared over λ_tr. If only phonons scatter, and no collision flips a spin, the current's spin polarisation is then −1%.", "By Drude's formula, the resistivity is scaled from the plasma energies on the Fermi surface's mesh to the converged ones. On half as many points along each axis of that mesh, it differs by 3%. For any spin that carries much of the current, the full mesh's density of states is within 3% of the converged one. The phonons' own mesh wasn't refined.", "The remaining notes are on the crystal's structure and ground state.", "The magnetic order is undecided, since the lowest states are too close to rank with confidence."], "on_the_method": {"known_error": "It leaves out magnons and disorder of the spins, and in our tests it gave 0.24 to 0.79 times the measured resistivities of seven magnets that are ordered at 300 K, and Fe's current a polarisation of 21%, against 77% measured in a film (arXiv:2412.20531). Those runs had passed the checks that this one failed."}}, "run_times": {"this_property": ["PBEsol single point, 2 runs (5 atoms, spin-polarised): 7 s (128 k-points) and 7 s (1,458 k-points) on 4 vCPUs (AMD EPYC).", "PBEsol relaxation (5 atoms, 686 k-points, spin-polarised, 10 steps): 10 s on 4 vCPUs (AMD EPYC).", "PBEsol DFPT electron–phonon coupling with its ground state and Boltzmann resistivity (5 atoms, 864 k-points, 32-point q-mesh, 16,384-point fine k- and q-mesh, spin-polarised): 12 min on 16 vCPUs (AMD EPYC).", "Together these used 3.3 vCPU-hours."]}}